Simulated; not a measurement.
{"formula": "Mn3CuN", "space_group": "Pm-3m", "property": "phonon-limited electrical resistivity", "method": {"name": "An attempt at harmonic phonons and their coupling to each spin's electrons by linear response in PBEsol, without spin–orbit coupling", "program": "dft", "known_error": "It leaves out magnons and disorder of the spins, and in our tests it gave 0.24 to 0.79 times the measured resistivities of seven magnets that are ordered at 300 K, and Fe's current a polarisation of 21%, against 77% measured in a film (arXiv:2412.20531)."}, "notes": ["It's in PBEsol since we don't run r²SCAN's linear response on magnets.", "The remaining notes are on the crystal's structure and ground state.", "r²SCAN can give a metal moments that are too large, or that the real one lacks, and can choose the wrong order.", "r²SCAN's large moments on Mn made several metals' volumes over 5% too large in our tests."], "caution": "Some of these results are doubtful; see the notes after them.", "structure": {"cell": {"a": 3.936}, "sites": [["Mn", "3c", 0, 0.5, 0.5], ["Cu", "1a", 0, 0, 0], ["N", "1b", 0.5, 0.5, 0.5]], "relaxed_in": "r²SCAN", "starting_structure": "a calculated one from the Materials Project"}, "values": {"resistivity_300K_microohm_cm": null}, "measured": ["The measured Curie temperature is 143 K, where the cubic crystal also turns tetragonal (quoted by Iikubo et al., Physical Review B, 2008)."], "ground_state": {"method": "r²SCAN", "program": "dft", "energy_above_hull_meV_per_atom": 24, "magnetic_order": "ferromagnetic", "kind_of_order_is_decided_in_this_method": false}, "notes_on_the_results": {"notes": ["No value is given. PBEsol loses or turns 58% of its moments, so the response would be of another state than the ground state's. Either state may be the real one.", "In PBEsol it has an imaginary harmonic phonon, of 11.7i meV at q = (0.5, 0, 0) in the reciprocal axes of the cell that is given. In this magnetic order the crystal may distort, or be held by its atoms' own motion, or the functional may be wrong. In that phonon, Mn has 97% of the atoms' mean square displacement. Of the mean square motion between Mn and its nearest neighbours (N), 6% is along the bonds and the rest across them. The run stops at the first phonon past about 2.5i meV, so any that it hadn't reached may be more strongly imaginary.", "The run wasn't on the structure given, but on the one to which it relaxes again in PBEsol.", "The remaining notes are on the crystal's structure and ground state.", "Learned potentials relaxed some other structures of this formula and put them higher, and DFT didn't calculate them, so one may still be lower.", "The magnetic order is undecided, since the lowest states are too close to rank with confidence."]}, "run_times": {"this_property": ["PBEsol single point, 2 runs (5 atoms, spin-polarised): 5 s (128 k-points) and 8 s (13×13×13 k-mesh) on 4 vCPUs (AMD EPYC).", "PBEsol relaxation (5 atoms, 686 k-points, spin-polarised, 12 steps): 15 s on 4 vCPUs (AMD EPYC).", "PBEsol DFPT electron–phonon coupling with its ground state and Boltzmann resistivity, stopped early after an imaginary phonon (5 atoms, 864 k-points, 32-point q-mesh, spin-polarised): 67 s on 60 vCPUs (Intel Xeon).", "Together these used 69 vCPU-minutes."]}}